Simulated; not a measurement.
{"formula": "La3Se4", "space_group": "I-43d", "property": "sound speeds, the Debye temperature, and rough estimates of the thermal conductivity", "method": {"name": "Christoffel's equation for sound, starting from the crystal as relaxed in SCAN", "program": "VASP 6.6.1", "run_in": "SCAN", "by_quantity": ["Debye temperature, longitudinal speed of sound, transverse speed of sound: SCAN, from the elastic constants"], "in_general": "The elastic constants, from strained cells in the ground state's own method, give the speeds and the Debye temperature. Cahill's model gives the conductivity of a glass, and Slack's formula a rough one for the crystal, with no scattering calculated and the anharmonicity guessed from Poisson's ratio. In our test on 51 measured crystals, with r²SCAN's elastic constants, Slack's was typically off by a factor of 2.6, either way. The ground state's own program gives the stresses. Our own scripts fit the elastic constants to them, and apply the published formulas."}, "caution": "Some of these results are doubtful; see the notes after them.", "values": {"longitudinal_sound_speed_of_a_polycrystal_in_km/s": 3.9, "shear_sound_speed_of_a_polycrystal_in_km/s": 1.85, "Debye_mean_of_the_sound_speeds_in_km/s": 2.08, "highest_sound_speed_in_any_direction_in_km/s": 3.93, "lowest_sound_speed_in_any_direction_in_km/s": 1.79, "acoustic_impedance_of_a_polycrystal_in_MRayl": 25.2, "Debye_temperature_from_the_elastic_constants_in_K": 207, "least_lattice_thermal_conductivity_at_300_K_by_Cahill's_model_in_W/(m_K)": 0.45, "lattice_thermal_conductivity_at_300_K_by_Slack's_formula_in_W/(m_K)": null}, "structure": {"cell": {"a": 9.093}, "sites": [["La", "12a", 0.375, 0, 0.25], ["Se", "16c", 0.0743, 0.0743, 0.0743]], "relaxed_in": "SCAN", "starting_structure": "a measured one from the Crystallography Open Database"}, "notes_on_the_results": {"notes": ["Sound, from the elastic constants by VASP's SCAN: in a polycrystal 3.90 km/s lengthwise and 1.85 in shear, from a bulk modulus of 68.9 GPa, a shear modulus of 22.2 GPa and a density of 6.47 g/cm³. Its acoustic impedance is 25.2 MRayl.", "The three waves' speeds in km/s are 3.86, 1.89 and 1.89 along a. Over all directions they range from 1.79 to 3.93.", "Debye temperature: 207 K, from a mean speed of 2.08 km/s, which is over the single crystal's directions and weights the slowest waves most.", "Cahill's model gives 0.45 W/(m K) at 300 K for the conductivity that its lattice would have as a glass, which is roughly the least that it could have.", "In SCAN it is a metal, whose electrons carry and scatter heat, so Slack's estimate is left out.", "A strain moves atoms by up to 0.10 Å, so a constant may depend on the strain's size."]}, "run_times": {"this_calculation": ["The learned potential PET-OMat, finite-difference Hessian to precondition DFT's relaxation, 3 runs (14 atoms): 7 to 10 s each on 4 vCPUs (AMD EPYC), summing to 27 s.", "VASP, SCAN relaxation in a fixed cell for the elastic constants, 2 runs (14 atoms, 8×8×8 k-mesh, spin-polarised): 71 min (8 steps) and 2.3 h (11 steps) on 32 vCPUs (AMD EPYC).", "VASP, SCAN relaxation in a fixed cell for the elastic constants (14 atoms, 8×8×8 k-mesh, spin-polarised, 2 steps): 25 min on 16 vCPUs (AMD EPYC).", "VASP, SCAN single point for the elastic constants (14 atoms, 8×8×8 k-mesh, spin-polarised): 13 min on 16 vCPUs (AMD EPYC).", "Together these used 123 vCPU-hours."]}}